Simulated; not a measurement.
{"formula": "Ga7AlO12", "space_group": "P-1", "property": "infrared spectrum", "method": {"name": "r²SCAN, from the harmonic vibrations at Γ and the Born charges", "program": "dft", "known_error": "In our tests of r²SCAN on 200 measured infrared and Raman lines of 41 crystals, half of the frequencies were within 1.6% and nine in ten within 7%, soft ones worst, but no intensity was compared with a measurement."}, "notes": ["By symmetry, the optical modes are 60Ag, seen in Raman spectra alone; and 57Au, seen in infrared spectra alone.", "The lines are at their harmonic, transverse frequencies. Stability away from Γ wasn't calculated. Intensities are areas, averaged over directions and for a mole of the formula as it's written. A relative one has the largest as 100, and is null where symmetry forbids the line. Only the main shares of the kinetic energy are given. A line with no motion named may still stretch bonds.", "The remaining notes are on the crystal's structure and ground state.", "The gap in r²SCAN is typically 20 to 30% too narrow, by our tests."], "values": {"infrared_active_lines": 57, "strongest_line_cm-1": 575, "its_intensity_km_per_mol": 2627, "total_intensity_km_per_mol": 13200, "highest_polar_longitudinal_frequency_cm-1": 805, "lines": [{"frequency_cm-1": 115, "symmetry": "Ag", "relative_intensity": null, "raman_active": true, "kinetic_energy": "Ga 86%"}, {"frequency_cm-1": 117, "symmetry": "Ag", "relative_intensity": null, "raman_active": true, "kinetic_energy": "Ga 89%"}, {"frequency_cm-1": 131, "symmetry": "Ag", "relative_intensity": null, "raman_active": true, "kinetic_energy": "Ga 86%"}, {"frequency_cm-1": 133, "symmetry": "Au", "relative_intensity": 0, "raman_active": false, "kinetic_energy": "Ga 88%"}, {"frequency_cm-1": 142, "symmetry": "Au", "relative_intensity": 0, "raman_active": false, "kinetic_energy": "Ga 83%, O 17%"}, {"frequency_cm-1": 145, "symmetry": "Ag", "relative_intensity": null, "raman_active": true, "kinetic_energy": "Ga 90%"}, {"frequency_cm-1": 146, "symmetry": "Au", "relative_intensity": 0, "raman_active": false, "kinetic_energy": "Ga 81%, O 18%"}, {"frequency_cm-1": 148, "symmetry": "Ag", "relative_intensity": null, "raman_active": true, "kinetic_energy": "Ga 81%, O 16%"}, {"frequency_cm-1": 153, "symmetry": "Ag", "relative_intensity": null, "raman_active": true, "kinetic_energy": "Ga 86%"}, {"frequency_cm-1": 154, "symmetry": "Au", "relative_intensity": 0, "raman_active": false, "kinetic_energy": "Ga 83%, O 17%"}, {"frequency_cm-1": 158, "symmetry": "Ag", "relative_intensity": null, "raman_active": true, "kinetic_energy": "Ga 74%, O 26%"}, {"frequency_cm-1": 158, "symmetry": "Au", "relative_intensity": 0, "raman_active": false, "kinetic_energy": "Ga 83%, O 16%"}, {"frequency_cm-1": 161, "symmetry": "Ag", "relative_intensity": null, "raman_active": true, "kinetic_energy": "Ga 80%, O 19%"}, {"frequency_cm-1": 161, "symmetry": "Au", "relative_intensity": 0, "raman_active": false, "kinetic_energy": "Ga 76%, O 23%"}, {"frequency_cm-1": 171, "symmetry": "Ag", "relative_intensity": null, "raman_active": true, "kinetic_energy": "Ga 89%"}, {"frequency_cm-1": 177, "symmetry": "Ag", "relative_intensity": null, "raman_active": true, "kinetic_energy": "Ga 76%, O 19%"}, {"frequency_cm-1": 180, "symmetry": "Au", "relative_intensity": 0, "raman_active": false, "kinetic_energy": "Ga 77%, O 18%"}, {"frequency_cm-1": 184, "symmetry": "Ag", "relative_intensity": null, "raman_active": true, "kinetic_energy": "Ga 84%"}, {"frequency_cm-1": 186, "symmetry": "Au", "relative_intensity": 1, "raman_active": false, "kinetic_energy": "Ga 78%, O 16%"}, {"frequency_cm-1": 194, "symmetry": "Au", "relative_intensity": 0, "raman_active": false, "kinetic_energy": "Ga 83%"}, {"frequency_cm-1": 197, "symmetry": "Ag", "relative_intensity": null, "raman_active": true, "kinetic_energy": "Ga 81%"}, {"frequency_cm-1": 199, "symmetry": "Ag", "relative_intensity": null, "raman_active": true, "kinetic_energy": "Ga 75%, O 19%"}, {"frequency_cm-1": 201, "symmetry": "Au", "relative_intensity": 10, "raman_active": false, "kinetic_energy": "O 68%, Ga 30%"}, {"frequency_cm-1": 206, "symmetry": "Ag", "relative_intensity": null, "raman_active": true, "kinetic_energy": "Ga 50%, O 48%"}, {"frequency_cm-1": 208, "symmetry": "Au", "relative_intensity": 0, "raman_active": false, "kinetic_energy": "Ga 58%, O 39%"}, {"frequency_cm-1": 210, "symmetry": "Au", "relative_intensity": 0, "raman_active": false, "kinetic_energy": "Ga 53%, O 39%"}, {"frequency_cm-1": 214, "symmetry": "Ag", "relative_intensity": null, "raman_active": true, "kinetic_energy": "Ga 80%"}, {"frequency_cm-1": 220, "symmetry": "Au", "relative_intensity": 24, "raman_active": false, "kinetic_energy": "O 73%, Ga 26%"}, {"frequency_cm-1": 225, "symmetry": "Ag", "relative_intensity": null, "raman_active": true, "kinetic_energy": "Ga 75%, O 18%"}, {"frequency_cm-1": 228, "symmetry": "Au", "relative_intensity": 1, "raman_active": false, "kinetic_energy": "Ga 70%, O 27%"}, {"frequency_cm-1": 241, "symmetry": "Au", "relative_intensity": 1, "raman_active": false, "kinetic_energy": "Ga 82%, O 16%"}, {"frequency_cm-1": 242, "symmetry": "Ag", "relative_intensity": null, "raman_active": true, "kinetic_energy": "Ga 70%, O 19%"}, {"frequency_cm-1": 253, "symmetry": "Au", "relative_intensity": 1, "raman_active": false, "kinetic_energy": "Ga 78%, O 19%"}, {"frequency_cm-1": 253, "symmetry": "Ag", "relative_intensity": null, "raman_active": true, "kinetic_energy": "Ga 51%, O 42%"}, {"frequency_cm-1": 262, "symmetry": "Au", "relative_intensity": 1, "raman_active": false, "kinetic_energy": "Ga 72%, O 26%"}, {"frequency_cm-1": 267, "symmetry": "Ag", "relative_intensity": null, "raman_active": true, "kinetic_energy": "Ga 47%, O 38%"}, {"frequency_cm-1": 274, "symmetry": "Au", "relative_intensity": 15, "raman_active": false, "kinetic_energy": "Ga 60%, O 38%"}, {"frequency_cm-1": 279, "symmetry": "Au", "relative_intensity": 0, "raman_active": false, "kinetic_energy": "Ga 58%, O 41%"}, {"frequency_cm-1": 284, "symmetry": "Au", "relative_intensity": 5, "raman_active": false, "kinetic_energy": "Ga 62%, O 37%"}, {"frequency_cm-1": 287, "symmetry": "Ag", "relative_intensity": null, "raman_active": true, "kinetic_energy": "Ga 57%, O 43%"}, {"frequency_cm-1": 293, "symmetry": "Ag", "relative_intensity": null, "raman_active": true, "kinetic_energy": "Ga 53%, O 46%"}, {"frequency_cm-1": 295, "symmetry": "Ag", "relative_intensity": null, "raman_active": true, "kinetic_energy": "Ga 68%, O 29%"}, {"frequency_cm-1": 298, "symmetry": "Au", "relative_intensity": 36, "raman_active": false, "kinetic_energy": "O 83%", "motion": "stretches Ga–O"}, {"frequency_cm-1": 305, "symmetry": "Ag", "relative_intensity": null, "raman_active": true, "kinetic_energy": "O 80%"}, {"frequency_cm-1": 306, "symmetry": "Au", "relative_intensity": 3, "raman_active": false, "kinetic_energy": "Ga 60%, O 38%"}, {"frequency_cm-1": 315, "symmetry": "Au", "relative_intensity": 8, "raman_active": false, "kinetic_energy": "O 75%, Ga 19%"}, {"frequency_cm-1": 321, "symmetry": "Au", "relative_intensity": 4, "raman_active": false, "kinetic_energy": "O 49%, Ga 46%"}, {"frequency_cm-1": 326, "symmetry": "Au", "relative_intensity": 3, "raman_active": false, "kinetic_energy": "O 73%, Ga 24%"}, {"frequency_cm-1": 327, "symmetry": "Ag", "relative_intensity": null, "raman_active": true, "kinetic_energy": "O 83%, Ga 16%"}, {"frequency_cm-1": 332, "symmetry": "Au", "relative_intensity": 2, "raman_active": false, "kinetic_energy": "O 58%, Ga 39%"}, {"frequency_cm-1": 333, "symmetry": "Ag", "relative_intensity": null, "raman_active": true, "kinetic_energy": "O 58%, Ga 42%"}, {"frequency_cm-1": 335, "symmetry": "Ag", "relative_intensity": null, "raman_active": true, "kinetic_energy": "O 54%, Ga 45%"}, {"frequency_cm-1": 342, "symmetry": "Ag", "relative_intensity": null, "raman_active": true, "kinetic_energy": "O 66%, Ga 29%"}, {"frequency_cm-1": 356, "symmetry": "Au", "relative_intensity": 0, "raman_active": false, "kinetic_energy": "O 70%, Ga 20%"}, {"frequency_cm-1": 358, "symmetry": "Ag", "relative_intensity": null, "raman_active": true, "kinetic_energy": "O 74%, Ga 23%"}, {"frequency_cm-1": 360, "symmetry": "Ag", "relative_intensity": null, "raman_active": true, "kinetic_energy": "O 92%"}, {"frequency_cm-1": 370, "symmetry": "Au", "relative_intensity": 0, "raman_active": false, "kinetic_energy": "O 59%, Ga 23%, Al 18%"}, {"frequency_cm-1": 370, "symmetry": "Ag", "relative_intensity": null, "raman_active": true, "kinetic_energy": "O 63%, Ga 26%"}, {"frequency_cm-1": 381, "symmetry": "Au", "relative_intensity": 2, "raman_active": false, "kinetic_energy": "O 51%, Al 25%, Ga 24%"}, {"frequency_cm-1": 383, "symmetry": "Ag", "relative_intensity": null, "raman_active": true, "kinetic_energy": "O 59%, Ga 23%, Al 18%"}, {"frequency_cm-1": 399, "symmetry": "Ag", "relative_intensity": null, "raman_active": true, "kinetic_energy": "O 60%, Al 21%, Ga 19%"}, {"frequency_cm-1": 411, "symmetry": "Au", "relative_intensity": 4, "raman_active": false, "kinetic_energy": "O 76%, Ga 17%"}, {"frequency_cm-1": 413, "symmetry": "Ag", "relative_intensity": null, "raman_active": true, "kinetic_energy": "O 76%"}, {"frequency_cm-1": 415, "symmetry": "Au", "relative_intensity": 4, "raman_active": false, "kinetic_energy": "O 69%, Ga 16%, Al 15%"}, {"frequency_cm-1": 425, "symmetry": "Au", "relative_intensity": 13, "raman_active": false, "kinetic_energy": "O 72%, Ga 21%", "motion": "stretches Ga–O"}, {"frequency_cm-1": 429, "symmetry": "Au", "relative_intensity": 6, "raman_active": false, "kinetic_energy": "O 51%, Al 30%, Ga 19%"}, {"frequency_cm-1": 432, "symmetry": "Ag", "relative_intensity": null, "raman_active": true, "kinetic_energy": "O 77%"}, {"frequency_cm-1": 440, "symmetry": "Ag", "relative_intensity": null, "raman_active": true, "kinetic_energy": "O 65%, Al 18%, Ga 17%"}, {"frequency_cm-1": 446, "symmetry": "Ag", "relative_intensity": null, "raman_active": true, "kinetic_energy": "O 86%"}, {"frequency_cm-1": 447, "symmetry": "Au", "relative_intensity": 29, "raman_active": false, "kinetic_energy": "O 89%", "motion": "stretches Ga–O"}, {"frequency_cm-1": 450, "symmetry": "Ag", "relative_intensity": null, "raman_active": true, "kinetic_energy": "O 87%"}, {"frequency_cm-1": 457, "symmetry": "Au", "relative_intensity": 4, "raman_active": false, "kinetic_energy": "O 88%"}, {"frequency_cm-1": 459, "symmetry": "Au", "relative_intensity": 35, "raman_active": false, "kinetic_energy": "O 89%", "motion": "stretches Ga–O"}, {"frequency_cm-1": 468, "symmetry": "Au", "relative_intensity": 45, "raman_active": false, "kinetic_energy": "O 72%, Al 21%", "motion": "stretches Ga–O"}, {"frequency_cm-1": 471, "symmetry": "Ag", "relative_intensity": null, "raman_active": true, "kinetic_energy": "O 89%", "motion": "stretches Ga–O"}, {"frequency_cm-1": 475, "symmetry": "Au", "relative_intensity": 46, "raman_active": false, "kinetic_energy": "O 54%, Al 39%"}, {"frequency_cm-1": 478, "symmetry": "Ag", "relative_intensity": null, "raman_active": true, "kinetic_energy": "O 70%, Al 21%", "motion": "stretches Al–O and Ga–O"}, {"frequency_cm-1": 493, "symmetry": "Ag", "relative_intensity": null, "raman_active": true, "kinetic_energy": "O 76%, Al 16%", "motion": "stretches Ga–O"}, {"frequency_cm-1": 497, "symmetry": "Ag", "relative_intensity": null, "raman_active": true, "kinetic_energy": "O 75%, Al 18%"}, {"frequency_cm-1": 532, "symmetry": "Ag", "relative_intensity": null, "raman_active": true, "kinetic_energy": "O 84%", "motion": "stretches Ga–O"}, {"frequency_cm-1": 534, "symmetry": "Au", "relative_intensity": 7, "raman_active": false, "kinetic_energy": "O 76%, Al 18%", "motion": "stretches Ga–O and Al–O"}, {"frequency_cm-1": 539, "symmetry": "Au", "relative_intensity": 0, "raman_active": false, "kinetic_energy": "O 91%", "motion": "stretches Ga–O"}, {"frequency_cm-1": 554, "symmetry": "Au", "relative_intensity": 4, "raman_active": false, "kinetic_energy": "O 90%", "motion": "stretches Ga–O"}, {"frequency_cm-1": 556, "symmetry": "Ag", "relative_intensity": null, "raman_active": true, "kinetic_energy": "O 81%", "motion": "stretches Ga–O"}, {"frequency_cm-1": 575, "symmetry": "Au", "relative_intensity": 100, "raman_active": false, "kinetic_energy": "O 85%", "motion": "stretches Ga–O"}, {"frequency_cm-1": 583, "symmetry": "Ag", "relative_intensity": null, "raman_active": true, "kinetic_energy": "O 94%", "motion": "stretches Ga–O"}, {"frequency_cm-1": 597, "symmetry": "Au", "relative_intensity": 1, "raman_active": false, "kinetic_energy": "O 90%", "motion": "stretches Ga–O"}, {"frequency_cm-1": 607, "symmetry": "Ag", "relative_intensity": null, "raman_active": true, "kinetic_energy": "O 87%", "motion": "stretches Ga–O"}, {"frequency_cm-1": 619, "symmetry": "Au", "relative_intensity": 1, "raman_active": false, "kinetic_energy": "O 89%", "motion": "stretches Ga–O"}, {"frequency_cm-1": 620, "symmetry": "Ag", "relative_intensity": null, "raman_active": true, "kinetic_energy": "O 90%", "motion": "stretches Ga–O"}, {"frequency_cm-1": 626, "symmetry": "Ag", "relative_intensity": null, "raman_active": true, "kinetic_energy": "O 87%", "motion": "stretches Ga–O"}, {"frequency_cm-1": 631, "symmetry": "Au", "relative_intensity": 0, "raman_active": false, "kinetic_energy": "O 90%", "motion": "stretches Ga–O"}, {"frequency_cm-1": 633, "symmetry": "Ag", "relative_intensity": null, "raman_active": true, "kinetic_energy": "O 88%", "motion": "stretches Ga–O"}, {"frequency_cm-1": 648, "symmetry": "Ag", "relative_intensity": null, "raman_active": true, "kinetic_energy": "O 88%", "motion": "stretches Ga–O"}, {"frequency_cm-1": 650, "symmetry": "Ag", "relative_intensity": null, "raman_active": true, "kinetic_energy": "O 86%", "motion": "stretches Ga–O"}, {"frequency_cm-1": 661, "symmetry": "Au", "relative_intensity": 41, "raman_active": false, "kinetic_energy": "O 87%", "motion": "stretches Ga–O"}, {"frequency_cm-1": 664, "symmetry": "Ag", "relative_intensity": null, "raman_active": true, "kinetic_energy": "O 92%", "motion": "stretches Ga–O"}, {"frequency_cm-1": 675, "symmetry": "Au", "relative_intensity": 2, "raman_active": false, "kinetic_energy": "O 95%", "motion": "stretches Ga–O"}, {"frequency_cm-1": 678, "symmetry": "Ag", "relative_intensity": null, "raman_active": true, "kinetic_energy": "O 94%", "motion": "stretches Ga–O"}, {"frequency_cm-1": 678, "symmetry": "Au", "relative_intensity": 0, "raman_active": false, "kinetic_energy": "O 92%", "motion": "stretches Ga–O"}, {"frequency_cm-1": 688, "symmetry": "Ag", "relative_intensity": null, "raman_active": true, "kinetic_energy": "O 92%", "motion": "stretches Ga–O"}, {"frequency_cm-1": 688, "symmetry": "Au", "relative_intensity": 0, "raman_active": false, "kinetic_energy": "O 93%", "motion": "stretches Ga–O"}, {"frequency_cm-1": 688, "symmetry": "Ag", "relative_intensity": null, "raman_active": true, "kinetic_energy": "O 92%", "motion": "stretches Ga–O"}, {"frequency_cm-1": 699, "symmetry": "Au", "relative_intensity": 22, "raman_active": false, "kinetic_energy": "O 95%", "motion": "stretches Ga–O"}, {"frequency_cm-1": 707, "symmetry": "Au", "relative_intensity": 1, "raman_active": false, "kinetic_energy": "O 93%", "motion": "stretches Ga–O"}, {"frequency_cm-1": 713, "symmetry": "Ag", "relative_intensity": null, "raman_active": true, "kinetic_energy": "O 92%", "motion": "stretches Ga–O"}, {"frequency_cm-1": 716, "symmetry": "Au", "relative_intensity": 0, "raman_active": false, "kinetic_energy": "O 94%", "motion": "stretches Ga–O"}, {"frequency_cm-1": 719, "symmetry": "Ag", "relative_intensity": null, "raman_active": true, "kinetic_energy": "O 91%", "motion": "stretches Ga–O"}, {"frequency_cm-1": 730, "symmetry": "Au", "relative_intensity": 0, "raman_active": false, "kinetic_energy": "O 91%", "motion": "stretches Ga–O"}, {"frequency_cm-1": 740, "symmetry": "Au", "relative_intensity": 2, "raman_active": false, "kinetic_energy": "O 93%", "motion": "stretches Ga–O"}, {"frequency_cm-1": 743, "symmetry": "Ag", "relative_intensity": null, "raman_active": true, "kinetic_energy": "O 98%", "motion": "stretches Ga–O"}, {"frequency_cm-1": 747, "symmetry": "Au", "relative_intensity": 11, "raman_active": false, "kinetic_energy": "O 96%", "motion": "stretches Ga–O"}, {"frequency_cm-1": 751, "symmetry": "Ag", "relative_intensity": null, "raman_active": true, "kinetic_energy": "O 91%", "motion": "stretches Ga–O"}, {"frequency_cm-1": 752, "symmetry": "Au", "relative_intensity": 0, "raman_active": false, "kinetic_energy": "O 96%", "motion": "stretches Ga–O"}, {"frequency_cm-1": 765, "symmetry": "Ag", "relative_intensity": null, "raman_active": true, "kinetic_energy": "O 91%", "motion": "stretches Ga–O"}, {"frequency_cm-1": 773, "symmetry": "Ag", "relative_intensity": null, "raman_active": true, "kinetic_energy": "O 95%", "motion": "stretches Ga–O"}, {"frequency_cm-1": 773, "symmetry": "Au", "relative_intensity": 1, "raman_active": false, "kinetic_energy": "O 90%", "motion": "stretches Ga–O"}]}, "structure": {"cell": {"a": 7.48, "b": 7.593, "c": 8.363, "alpha": 72.73, "beta": 75.3, "gamma": 67.4}, "sites": [["Ga", "2i", 0.0273, 0.291, 0.2881], ["Ga", "2i", 0.0935, 0.0899, 0.7048], ["Ga", "2i", 0.1635, 0.6586, 0.0444], ["Ga", "2i", 0.2259, 0.4576, 0.4614], ["Ga", "2i", 0.2768, 0.0415, 0.0368], ["Ga", "2i", 0.3427, 0.8434, 0.4545], ["Ga", "2i", 0.4102, 0.4113, 0.7969], ["Al", "2i", 0.4709, 0.21, 0.2102], ["O", "2i", 0.0376, 0.3103, 0.5267], ["O", "2i", 0.0516, 0.276, 0.0557], ["O", "2i", 0.1235, 0.8831, 0.618], ["O", "2i", 0.1249, 0.8677, 0.1315], ["O", "2i", 0.197, 0.4721, 0.6954], ["O", "2i", 0.2207, 0.4358, 0.2195], ["O", "2i", 0.2924, 0.0622, 0.2753], ["O", "2i", 0.3099, 0.0189, 0.8047], ["O", "2i", 0.3752, 0.6338, 0.3697], ["O", "2i", 0.3802, 0.6229, 0.878], ["O", "2i", 0.4496, 0.2231, 0.4359], ["O", "2i", 0.4619, 0.1936, 0.9779]], "relaxed_in": "r²SCAN", "starting_structure": "an ordered model of a disordered alloy, made by putting other elements into a structure from the Materials Project or the Crystallography Open Database and relaxing it with the learned potential PET-OMat"}, "ground_state": {"method": "r²SCAN", "program": "dft", "energy_above_hull_meV_per_atom": 2, "magnetic_order": "none"}, "notes_on_the_results": {"notes": ["The Born charges, as means over directions and each element's atoms, are 3.04 for Ga, 3.12 for Al and −2.04 for O."]}, "run_times": {"this_property": ["r²SCAN DFPT Γ-point phonons, permittivity and Born charges with their ground state (40 atoms, 3×3×3 k-mesh, 3×3×3 k-mesh for the density and further k-points of its own for the field's response): 4.3 min on 16 vCPUs (AMD EPYC)."]}}